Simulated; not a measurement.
{"material": "amorphous Tm₀.₇Al₀.₃O₀.₉₁N₀.₃₉ on GaN", "family": "amorphous insulators on GaN and silicon carbide", "design": {"channel": "GaN", "host": "Tm", "guest": "Al", "share": 0.3, "nitrogen": 0.3}, "what": "one cell of amorphous Tm₀.₇Al₀.₃O₀.₉₁N₀.₃₉", "formula": "Al14Tm32N18O42", "method": "Quenched from the melt with the learned potential PET-MAD, which also gave the vibrations, and relaxed with its cell in r²SCAN (our DFT code). The gap with vibrations is from one snapshot, so its difference from the gap at rest is noisy. A gap is at Γ. It passes over one filled level for every 20 anions, and up to as many empty ones that are spread over fewer than ten atoms. The optical permittivity is from r²SCAN in VASP.", "check_against_measurements": {"summary": "Barriers for holes were compared with 18 photoemission values from three groups, mostly of simple oxides on GaN. A change of insulator within one group's values was 0.63 eV off, against 1.03 eV for predicting no change, but among the metal oxides alone it was hardly better than predicting no change. Barriers for electrons failed the same check (1.6 eV off, no better than no change), and oxynitrides, the interface's own dipole and the other properties are unchecked.", "properties": {"barrier for holes": {"bar": "missed, with an error in a change of 0.63 eV, where 0.5 was allowed and predicting no change gives 1.03", "least_change_taken_as_resolved": "0.65 eV"}}, "failed": {"barrier for electrons": "an error in a change of 1.63 eV, against a bar of 0.50 and 1.60 for predicting no change"}}, "known_limit": "Against 12 measured cases on GaN and SiC, ten of this method's conduction edges were within about 0.8 eV, as often high as low. MgO's was about 3 eV too low, and that of an oxide of Al and Ti 1.5 eV too high. So a change in the barrier for electrons between insulators was no better than predicting none. Where our DFT code holds a lanthanide's 4f shell in the core, it uses pslibrary's PAW files with an added f projector. That projector was set by agreement with VASP, so a repeat in VASP isn't wholly independent.", "caveats": ["The learned potential treated Tm as Lu. DFT has Tm with its 4f shell in the core, so the edges leave out any 4f levels.", "By our own rule, a cell is partly crystallised if its cations' strongest Bragg peak is over half a perfect crystal's. Glassy ones have 0.15 to 0.4 of it, and some lie between.", "The hybrid's gaps of these glasses can miss those of real films by about 2 eV either way. Silica's is 9.9 eV against a measured 8.9 (Afanas'ev and Stesmans, 2000), and MgO's barriers on GaN are 2.3 eV for holes and 0.1 for electrons, against a measured 1.2 and 2.8 (Supardan and colleagues, 2019)."], "quench_ps": 14.1, "partly_crystallised": false, "density_g_cm3": 7.537, "optical_permittivity_zz": 4.126, "gap_ev": {"r2scan": 2.74, "hse06": 3.527, "dielectric_dependent_pbe0": 4.195, "dielectric_dependent_pbe0_with_vibrations": 4.02}, "cations": {"Al": {"anions_around": 4.143, "median_bond_angstrom": 1.833}, "Tm": {"anions_around": 6.125, "median_bond_angstrom": 2.278}}, "largest_force_left_ev_angstrom": 0.038, "structure_from_learned_potential": {"lattice_angstrom": [[11.368, 0.0, 0.0], [0.0, 11.368, 0.0], [0.0, 0.0, 11.368]], "sites_fractional": [["Tm", 0.0866, 0.6514, 0.7236], ["Tm", 0.4432, 0.4098, 0.5536], ["Al", 0.9506, 0.941, 0.7977], ["Tm", 0.393, 0.2402, 0.3433], ["N", 0.2467, 0.2909, 0.2023], ["Tm", 0.8779, 0.4447, 0.9747], ["Tm", 0.9232, 0.1831, 0.464], ["Tm", 0.9998, 0.7258, 0.0118], ["N", 0.9783, 0.4636, 0.1511], ["O", 0.7568, 0.0714, 0.4311], ["O", 0.7437, 0.3401, 0.0422], ["Tm", 0.6062, 0.2029, 0.0582], ["N", 0.6304, 0.4668, 0.5227], ["Tm", 0.7074, 0.6709, 0.2409], ["N", 0.1174, 0.583, 0.912], ["O", 0.1217, 0.1433, 0.4809], ["O", 0.8349, 0.6178, 0.9244], ["O", 0.712, 0.4899, 0.2521], ["O", 0.4544, 0.6626, 0.6732], ["Tm", 0.2571, 0.2077, 0.6165], ["Tm", 0.2095, 0.8271, 0.2058], ["Al", 0.1852, 0.5306, 0.4995], ["N", 0.7326, 0.2893, 0.3764], ["N", 0.4934, 0.8367, 0.5109], ["O", 0.3273, 0.7564, 0.3364], ["Tm", 0.6834, 0.959, 0.8022], ["Tm", 0.3178, 0.7482, 0.5641], ["Tm", 0.527, 0.8751, 0.0335], ["O", 0.2863, 0.6024, 0.1322], ["Al", 0.4878, 0.6964, 0.8202], ["Al", 0.0113, 0.5749, 0.2722], ["N", 0.857, 0.8561, 0.9004], ["N", 0.045, 0.724, 0.2181], ["N", 0.979, 0.8255, 0.6754], ["N", 0.3538, 0.0484, 0.3787], ["O", 0.9036, 0.5846, 0.3868], ["Al", 0.8151, 0.2224, 0.7702], ["O", 0.3847, 0.9296, 0.1419], ["O", 0.5392, 0.1438, 0.2457], ["Tm", 0.8261, 0.4616, 0.5126], ["Al", 0.2928, 0.2314, 0.0492], ["O", 0.543, 0.6616, 0.3413], ["O", 0.1708, 0.4944, 0.6559], ["O", 0.1269, 0.9655, 0.2997], ["Al", 0.1305, 0.9002, 0.6757], ["Al", 0.7429, 0.7396, 0.9775], ["O", 0.3977, 0.5731, 0.8737], ["Tm", 0.8318, 0.0349, 0.0283], ["O", 0.9807, 0.2178, 0.2876], ["N", 0.6393, 0.7613, 0.8402], ["Al", 0.4511, 0.0096, 0.2576], ["O", 0.0027, 0.3729, 0.4862], ["O", 0.6203, 0.7219, 0.0826], ["O", 0.8335, 0.7508, 0.1178], ["O", 0.2207, 0.9306, 0.5504], ["Tm", 0.8378, 0.3264, 0.2078], ["Tm", 0.4412, 0.0186, 0.5623], ["O", 0.1451, 0.2769, 0.7391], ["Tm", 0.8137, 0.7098, 0.7443], ["O", 0.38, 0.3387, 0.7157], ["N", 0.1004, 0.0066, 0.7935], ["Tm", 0.1271, 0.3213, 0.3506], ["Tm", 0.5849, 0.6558, 0.5438], ["Tm", 0.0051, 0.3782, 0.6781], ["O", 0.9169, 0.5556, 0.6651], ["Tm", 0.4756, 0.2049, 0.806], ["Al", 0.923, 0.8307, 0.2232], ["N", 0.475, 0.2147, 0.5303], ["Tm", 0.0748, 0.0998, 0.1639], ["O", 0.6596, 0.2191, 0.7702], ["O", 0.8331, 0.8306, 0.3491], ["O", 0.9581, 0.1721, 0.0337], ["Tm", 0.6633, 0.2065, 0.5666], ["O", 0.9539, 0.9548, 0.1408], ["Al", 0.2019, 0.019, 0.4209], ["Al", 0.6302, 0.4178, 0.363], ["O", 0.9188, 0.3191, 0.8416], ["Al", 0.4735, 0.8015, 0.3582], ["N", 0.8472, 0.2675, 0.619], ["Tm", 0.3679, 0.5669, 0.2978], ["O", 0.7591, 0.1378, 0.1755], ["N", 0.4386, 0.2406, 0.9841], ["O", 0.1513, 0.5148, 0.3408], ["Tm", 0.2561, 0.962, 0.9025], ["O", 0.2697, 0.3425, 0.4756], ["O", 0.4052, 0.8142, 0.9038], ["Tm", 0.9363, 0.7419, 0.4879], ["O", 0.1984, 0.3363, 0.963], ["O", 0.5675, 0.9056, 0.2891], ["O", 0.2235, 0.7842, 0.7336], ["N", 0.7525, 0.7399, 0.5639], ["Tm", 0.0789, 0.1824, 0.8921], ["O", 0.6267, 0.0169, 0.6243], ["N", 0.2025, 0.0999, 0.0173], ["Al", 0.6897, 0.1463, 0.3104], ["O", 0.3395, 0.5679, 0.4883], ["O", 0.4768, 0.4112, 0.3358], ["Tm", 0.2783, 0.6801, 0.9639], ["O", 0.1242, 0.675, 0.5266], ["O", 0.3593, 0.0729, 0.7302], ["N", 0.6327, 0.026, 0.9721], ["Tm", 0.2665, 0.4397, 0.8202], ["O", 0.8535, 0.0721, 0.8086], ["Tm", 0.1635, 0.4559, 0.098], ["Tm", 0.6872, 0.9008, 0.475], ["O", 0.168, 0.8274, 0.0128]]}, "structure_after_r2scan": {"lattice_angstrom": [[11.319, -0.072, -0.144], [-0.072, 11.396, 0.038], [-0.144, 0.038, 11.459]], "sites_fractional": [["Tm", 0.0929, 0.6471, 0.7255], ["Tm", 0.4424, 0.4065, 0.5589], ["Al", 0.9526, 0.9393, 0.7992], ["Tm", 0.39, 0.2357, 0.3435], ["N", 0.2381, 0.2798, 0.205], ["Tm", 0.8772, 0.4439, 0.9691], ["Tm", 0.9222, 0.1833, 0.4622], ["Tm", 0.0022, 0.715, 0.0179], ["N", 0.9738, 0.4766, 0.1474], ["O", 0.7566, 0.0705, 0.4278], ["O", 0.7386, 0.3462, 0.0412], ["Tm", 0.6002, 0.2098, 0.0617], ["N", 0.6299, 0.4618, 0.5233], ["Tm", 0.7114, 0.6724, 0.2416], ["N", 0.1187, 0.577, 0.9142], ["O", 0.1264, 0.1467, 0.4763], ["O", 0.8341, 0.6178, 0.9223], ["O", 0.7093, 0.4906, 0.2584], ["O", 0.4547, 0.668, 0.6754], ["Tm", 0.2564, 0.2039, 0.6224], ["Tm", 0.2087, 0.8429, 0.2048], ["Al", 0.1926, 0.5218, 0.5039], ["N", 0.7282, 0.289, 0.3757], ["N", 0.4945, 0.8348, 0.5062], ["O", 0.328, 0.7559, 0.3237], ["Tm", 0.6854, 0.9575, 0.8014], ["Tm", 0.3165, 0.7467, 0.5657], ["Tm", 0.5308, 0.8791, 0.0352], ["O", 0.2891, 0.5854, 0.1295], ["Al", 0.4887, 0.6984, 0.8223], ["Al", 0.0167, 0.5807, 0.272], ["N", 0.855, 0.8589, 0.8991], ["N", 0.0486, 0.7299, 0.219], ["N", 0.9805, 0.8251, 0.6766], ["N", 0.3521, 0.0406, 0.373], ["O", 0.9078, 0.5851, 0.3829], ["Al", 0.8172, 0.2217, 0.7655], ["O", 0.3829, 0.9368, 0.1318], ["O", 0.5356, 0.145, 0.2456], ["Tm", 0.8279, 0.4663, 0.5099], ["Al", 0.2869, 0.2266, 0.052], ["O", 0.5455, 0.6627, 0.3399], ["O", 0.1803, 0.4931, 0.6628], ["O", 0.1165, 0.9686, 0.3037], ["Al", 0.1332, 0.9003, 0.6789], ["Al", 0.745, 0.7409, 0.9745], ["O", 0.4009, 0.5724, 0.8737], ["Tm", 0.83, 0.0444, 0.0271], ["O", 0.9742, 0.2281, 0.2891], ["N", 0.6409, 0.7638, 0.8384], ["Al", 0.4488, 0.0092, 0.2535], ["O", 0.0036, 0.3766, 0.4885], ["O", 0.6239, 0.7255, 0.0802], ["O", 0.8372, 0.7504, 0.1155], ["O", 0.2206, 0.9338, 0.5522], ["Tm", 0.8324, 0.3369, 0.2088], ["Tm", 0.4403, 0.0152, 0.5616], ["O", 0.1475, 0.2739, 0.7428], ["Tm", 0.817, 0.7104, 0.7423], ["O", 0.3848, 0.3312, 0.7196], ["N", 0.1032, 0.0051, 0.7954], ["Tm", 0.1256, 0.3243, 0.3546], ["Tm", 0.5806, 0.6523, 0.5433], ["Tm", 0.0086, 0.3787, 0.679], ["O", 0.9206, 0.5558, 0.6642], ["Tm", 0.4813, 0.1955, 0.8102], ["Al", 0.9249, 0.8346, 0.2217], ["N", 0.4673, 0.2115, 0.5287], ["Tm", 0.0717, 0.1108, 0.1698], ["O", 0.6622, 0.2227, 0.7627], ["O", 0.8343, 0.8277, 0.3458], ["O", 0.9556, 0.1819, 0.0364], ["Tm", 0.6617, 0.2075, 0.5628], ["O", 0.9477, 0.9627, 0.1433], ["Al", 0.2003, 0.0193, 0.4209], ["Al", 0.6261, 0.4167, 0.365], ["O", 0.9192, 0.3194, 0.8378], ["Al", 0.4736, 0.7998, 0.3549], ["N", 0.8512, 0.2641, 0.6162], ["Tm", 0.3651, 0.566, 0.2993], ["O", 0.7542, 0.1434, 0.1731], ["N", 0.4293, 0.2426, 0.9817], ["O", 0.1554, 0.5161, 0.3398], ["Tm", 0.2568, 0.9594, 0.912], ["O", 0.2636, 0.3532, 0.4852], ["O", 0.4083, 0.8127, 0.907], ["Tm", 0.9394, 0.7398, 0.4874], ["O", 0.1923, 0.3297, 0.9658], ["O", 0.5649, 0.9054, 0.2837], ["O", 0.2268, 0.7848, 0.7328], ["N", 0.754, 0.7337, 0.5589], ["Tm", 0.0734, 0.1795, 0.8917], ["O", 0.6298, 0.0155, 0.6203], ["N", 0.1951, 0.0949, 0.0228], ["Al", 0.6899, 0.1472, 0.308], ["O", 0.3461, 0.5702, 0.4899], ["O", 0.4724, 0.4087, 0.3359], ["Tm", 0.2823, 0.6745, 0.9685], ["O", 0.1285, 0.667, 0.5284], ["O", 0.362, 0.0698, 0.7288], ["N", 0.6261, 0.0371, 0.9625], ["Tm", 0.275, 0.4287, 0.8275], ["O", 0.8589, 0.0752, 0.8126], ["Tm", 0.1592, 0.4496, 0.0981], ["Tm", 0.6873, 0.8988, 0.4725], ["O", 0.1691, 0.8207, 0.0143]]}, "run_times": ["r²SCAN and HSE06 on the channel's crystal in our DFT code (4 atoms): 11 s on 16 vCPUs (Intel Xeon).", "melt, quench and vibrations of the glass with PET-MAD, 6 runs (106 atoms): 1,789 to 2,173 s each on 4 vCPUs (AMD EPYC).", "r²SCAN relaxation of the glass in our DFT code, 6 runs (106 atoms): 152 to 330 s each on 16 vCPUs (AMD EPYC, Intel Xeon).", "levels of the glass in our DFT code, once with HSE06 and twice with dielectric-dependent PBE0, 6 runs (106 atoms): 190 to 588 s each on 16 vCPUs (AMD EPYC, Intel Xeon).", "melt and quench of the insulator on the channel with PET-MAD, 10 runs (291 atoms): 1,271 to 1,626 s each on 16 vCPUs (AMD EPYC).", "r²SCAN relaxation of the stack in our DFT code, 10 runs (381 atoms): 532 to 1,026 s each on 16 vCPUs (AMD EPYC, Intel Xeon)."]}